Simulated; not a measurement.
{"material": "amorphous In₁₂Ge₈Te₈₀", "family": "selector and phase-change alloys", "design": {"base": "Te", "second": "In", "second_percent": 12, "third": "Ge", "third_percent": 8, "fourth": null, "fourth_percent": 0}, "nominal_atomic_percent": {"Ge": 8.0, "In": 12.0, "Te": 80.0}, "method": "One cell of this glass, which learned potentials quenched from the melt and DFT then relaxed. One cell's values scatter about the glass's. The melts were cooled under a load, which was chosen to bring six trial glasses near their measured densities. So fast a quench leaves more disorder than a real glass has, and the composition may really crystallise or unmix. VASP then calculated the cells in r²SCAN+rVV10 at one k-point, without spin. A cell counts as relaxed if no force is over 0.15 eV/Å. A learned potential proposes how the ions follow a strain or a field, and directions in which it slides are pinned. That can leave one cell's modulus a fifth too high. The moduli are Voigt's averages, an upper bound. Neighbours are counted within 0.4 Å of the sum of their covalent radii but not across four-membered rings, and their means are over the atoms. The mean bond length averages each kind of bond's median. The formation energy is from the elements' crystals and molecules, whose runs had their own cutoff and k-meshes, with no correction. The electrons' responses are plain r²SCAN's. The spectrum is of independent electrons on a finer mesh, with the empty bands raised by HSE06's shift. Tauc's line is fitted where α is 100,000 to 400,000 per cm. The index is at 1550 nm, from that spectrum alone. The index leaves out the defects' absorption, below the Tauc gap or under 0.25 eV in r²SCAN. A nearly gapless cell's index can be a fifth from the others'.", "check_against_measurements": {"summary": "Against measurements on chalcogenide films and glasses, this method's mean error, and its root-mean-square error in a change, were: density 3% low and 4% (32 cases, and 1 with no value); Young's modulus 14% low and 20% (32 cases); index 7% high and 11% (18 cases); dielectric constant κ 4% high and 24% (8 cases, and 2 with no value); Tauc gap 22% low and 29% (27 cases). Over amorphous materials of all sorts, they were 1% high and 2% for 50 bond lengths, and 1% high and 13% for 53 coordination numbers. Between like materials the Tauc gap did no better than predicting no change. There were too few cases to judge dielectric constant κ. No formation energy or thermal conductivity was compared.", "properties": {"density": {"bar": "met", "least_change_taken_as_resolved": "10%"}, "Young's modulus": {"bar": "missed, with an error in a change of 20%, against a bar of 13% and 44% for predicting no change", "least_change_taken_as_resolved": "22%"}, "refractive index": {"bar": "missed, with an error in a change of 11%, against a bar of 3.5% and 22% for predicting no change", "least_change_taken_as_resolved": "13%"}, "mean bond length": {"bar": "missed, with an error in a change of 2.7% among films, against a bar of 2% and 22% for predicting no change", "least_change_taken_as_resolved": "4%"}, "mean coordination number": {"bar": "missed, with an error in a change of 13% (15% among films), against a bar of 10% and 69% for predicting no change", "least_change_taken_as_resolved": "17%"}}, "failed": {"Tauc gap, between like materials": "an error in a change of 29%, against a bar of 9% and 24% for predicting no change"}}, "atoms_in_the_cell": {"Ge": 8, "In": 12, "Te": 80}, "density_g_per_cm3": 5.671, "youngs_modulus_gpa": 22.838, "mean_coordination": 2.82, "mean_bond_length_angstrom": 2.831, "formation_energy_ev_per_atom": -0.03, "bulk_modulus_gpa": 16.303, "shear_modulus_gpa": 9.016, "failures": [], "structure_from_the_learned_potential": {"cubic_cell_side_angstrom": 15.11, "positions_angstrom": {"Ge": [[4.47, 9.735, 11.741], [3.039, 0.483, 14.564], [8.426, 7.082, 9.549], [10.114, 14.956, 14.511], [7.717, 8.13, 6.537], [1.412, 8.48, 2.963], [7.867, 13.184, 4.002], [7.566, 8.575, 13.237]], "In": [[0.309, 9.617, 7.466], [2.953, 1.407, 7.9], [11.929, 8.317, 8.494], [13.273, 7.822, 4.208], [7.441, 0.061, 10.903], [11.026, 1.533, 12.53], [3.87, 8.558, 15.023], [0.244, 14.022, 6.239], [1.657, 3.335, 4.669], [3.581, 3.039, 12.378], [4.16, 5.21, 2.329], [8.719, 11.827, 11.642]], "Te": [[4.538, 5.857, 14.465], [9.19, 8.194, 4.374], [13.512, 7.094, 12.916], [1.153, 1.07, 1.22], [12.034, 0.684, 4.64], [9.22, 0.878, 1.666], [9.908, 9.539, 12.64], [4.986, 13.686, 11.353], [11.368, 6.775, 5.982], [5.904, 10.387, 14.205], [7.186, 9.586, 2.733], [12.992, 6.152, 1.845], [12.574, 12.017, 13.367], [9.499, 13.647, 9.695], [5.011, 3.871, 10.106], [2.544, 11.661, 12.338], [2.813, 9.104, 9.327], [3.334, 12.931, 14.933], [12.749, 10.414, 6.406], [11.483, 3.974, 8.719], [3.275, 12.472, 8.418], [6.073, 11.386, 4.674], [7.129, 4.71, 2.241], [8.996, 9.432, 8.481], [10.267, 12.236, 3.996], [12.421, 0.116, 10.463], [9.253, 2.575, 8.09], [7.824, 7.155, 0.257], [0.777, 7.391, 5.26], [14.356, 14.109, 12.91], [11.641, 13.15, 0.609], [0.368, 7.339, 0.82], [7.955, 13.829, 13.561], [13.934, 14.052, 3.739], [0.529, 13.329, 0.274], [9.926, 5.482, 14.358], [9.398, 11.091, 1.442], [14.828, 11.265, 9.877], [2.41, 3.938, 8.979], [1.948, 11.582, 5.939], [14.593, 7.055, 8.773], [5.692, 2.505, 5.227], [13.559, 1.71, 7.194], [0.508, 8.01, 11.229], [1.511, 3.92, 1.93], [5.257, 1.816, 14.399], [2.042, 5.084, 13.391], [8.635, 2.701, 11.262], [2.147, 0.631, 12.136], [10.743, 6.184, 10.398], [13.151, 10.11, 2.548], [6.179, 11.333, 10.333], [1.393, 9.585, 14.111], [8.268, 3.294, 14.092], [11.174, 4.326, 3.583], [14.068, 4.618, 11.725], [2.418, 0.69, 5.247], [11.674, 2.33, 1.603], [7.748, 0.119, 5.565], [0.898, 11.028, 3.15], [12.57, 3.473, 13.88], [4.041, 7.016, 8.061], [4.005, 4.861, 5.26], [11.157, 8.411, 1.326], [5.451, 2.125, 2.384], [6.48, 7.175, 11.31], [3.988, 8.237, 2.752], [6.889, 13.599, 1.613], [14.632, 1.852, 9.98], [5.274, 9.052, 6.53], [1.351, 14.48, 9.043], [13.024, 12.821, 7.811], [5.692, 1.199, 8.575], [10.731, 14.1, 6.48], [4.487, 14.481, 2.69], [14.622, 4.106, 6.274], [5.637, 13.776, 7.071], [8.485, 3.73, 4.49], [7.706, 5.693, 7.474], [12.317, 10.324, 10.514]]}}, "structure_relaxed_by_dft": {"cubic_cell_side_angstrom": 15.273, "positions_angstrom": {"Ge": [[4.52, 10.009, 11.994], [3.045, 0.287, 14.728], [8.608, 7.163, 9.658], [10.144, 15.229, 14.533], [7.844, 8.176, 6.587], [1.398, 8.747, 2.938], [8.155, 13.239, 4.097], [7.631, 8.601, 13.3]], "In": [[0.469, 9.608, 7.397], [2.973, 1.447, 8.095], [12.085, 8.3, 8.558], [13.464, 7.851, 4.284], [7.511, 0.131, 10.987], [11.1, 1.631, 12.488], [3.846, 8.665, 15.225], [0.335, 14.155, 6.32], [1.723, 3.408, 4.871], [3.385, 3.079, 12.564], [4.009, 5.617, 2.596], [8.777, 12.098, 11.861]], "Te": [[4.436, 5.948, 14.707], [9.359, 8.244, 4.427], [13.734, 7.19, 12.905], [1.116, 0.7, 1.233], [12.117, 0.753, 4.839], [9.444, 0.818, 1.68], [9.911, 9.747, 12.827], [5.084, 13.905, 11.267], [11.572, 6.755, 6.041], [5.996, 10.401, 14.344], [7.378, 9.699, 2.843], [13.267, 5.966, 2.015], [12.566, 12.174, 13.469], [9.599, 13.83, 9.81], [4.907, 3.935, 10.319], [2.736, 11.979, 12.726], [2.847, 9.253, 9.232], [3.879, 13.117, 15.15], [12.989, 10.435, 6.513], [11.614, 3.974, 8.966], [3.42, 12.685, 8.315], [6.295, 11.493, 4.775], [6.85, 4.973, 2.29], [9.179, 9.475, 8.516], [10.524, 12.218, 3.95], [12.302, 0.069, 10.398], [9.38, 2.587, 8.215], [7.871, 7.124, 0.109], [0.868, 7.513, 5.216], [14.236, 14.374, 13.081], [11.58, 13.357, 0.5], [0.478, 7.541, 0.815], [7.915, 14.128, 13.687], [14.084, 14.395, 3.895], [0.164, 13.604, 0.261], [9.933, 5.367, 14.552], [9.573, 11.34, 1.414], [14.908, 11.102, 10.03], [2.349, 3.988, 9.106], [1.984, 11.735, 5.858], [14.789, 7.095, 8.902], [5.677, 2.44, 5.105], [13.756, 1.791, 7.465], [0.571, 8.233, 11.252], [1.538, 4.243, 2.245], [5.204, 1.768, 14.43], [1.94, 5.247, 13.546], [8.629, 2.797, 11.313], [1.957, 0.637, 12.378], [10.914, 6.28, 10.584], [13.196, 9.964, 2.42], [6.266, 11.519, 10.475], [1.438, 9.828, 14.306], [8.283, 3.17, 14.174], [11.482, 4.184, 3.452], [14.193, 4.656, 11.722], [2.623, 0.788, 5.385], [11.946, 2.199, 1.534], [8.197, 15.267, 5.747], [0.546, 11.209, 3.223], [12.754, 3.46, 13.901], [3.962, 7.045, 7.937], [4.151, 4.848, 5.592], [11.387, 7.91, 1.252], [5.384, 2.141, 2.165], [6.533, 7.4, 11.266], [3.999, 8.591, 2.837], [7.181, 13.702, 1.709], [14.737, 1.678, 10.194], [5.389, 9.107, 6.553], [1.403, 14.555, 9.11], [13.374, 12.802, 7.901], [5.746, 1.378, 8.656], [10.813, 14.247, 6.614], [4.676, 14.662, 2.58], [14.911, 4.147, 6.608], [5.84, 14.062, 7.204], [8.009, 3.942, 4.608], [7.901, 5.756, 7.578], [12.375, 10.278, 10.642]]}}, "run_times": ["melt and quench on a learned NEP in LAMMPS, and an anneal on PET-MAD-S 1.6, 6 runs (100 atoms): 733 to 1,261 s each on 4 vCPUs (AMD EPYC, Intel Xeon).", "r²SCAN+rVV10 relaxation in VASP, 6 runs (100 atoms): 849 to 4,785 s each on 16 vCPUs (AMD EPYC).", "r²SCAN response to a field in VASP, with no result, 2 runs: 215 to 241 s each on 16 vCPUs (AMD EPYC).", "r²SCAN+rVV10 elastic constants in VASP, 6 runs (100 atoms): 1,172 to 1,953 s each on 16 vCPUs (AMD EPYC, Intel Xeon).", "HSE06 levels in VASP, 4 runs (100 atoms): 229 to 306 s each on 16 vCPUs (AMD EPYC).", "r²SCAN optical spectrum in VASP, 4 runs (100 atoms): 570 to 809 s each on 16 vCPUs (AMD EPYC).", "r²SCAN response to a field in VASP, 2 runs (100 atoms): 3,280 to 3,409 s each on 16 vCPUs (AMD EPYC).", "r²SCAN+rVV10 force constants in VASP, 2 runs (100 atoms): 658 to 1,179 s each on 16 vCPUs (AMD EPYC)."]}